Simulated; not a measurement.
{"material": "amorphous SiO₂/largely crystalline HfO₂ with an oxide layer of 50% Ge and 50% Ra", "family": "dipole layers between amorphous silica and largely crystalline hafnia", "design": {"dopant": "Ra", "codopant": "Ge", "share": 50}, "added_cations_1e14_per_cm2": {"Ge": 3.63, "Ra": 3.63}, "method": "Learned potentials made this structure. NEP89 quenched the two films, and PET-MAD relaxed them, and then, with every mass set to 25 u, melted the middle of the stack at 5000 K, held it at 3200 K for 4.5 ps, cooled it to 1400 K in 9 ps and then to 100 K, and relaxed it. r²SCAN at 500 eV (PAW, Γ point, dipole correction) then relaxed it for up to 12 steps, towards 0.12 eV/Å. Atoms tagged 0 stayed where the potentials put them, and those tagged 2 moved as one body. The undoped stacks' and crystalline oxides' values were calculated beforehand in the DFT code, with the same PAW files. A threshold shift is the vacuum step of a blank, which is the same stack with a layer of HfO₂, less this stack's.", "check_against_measurements": "This method missed its check: for six elements, differences between mean shifts were 0.32 V off, where 0.25 was allowed and predicting no change gives 0.44. That supports a large change's direction, and not its size. The other quantities are unchecked. No measured shift was compared for Ge. No measured shift was compared for Ra.", "limits": "There is no silicon channel, gate metal or fixed charge, and the layer was put at the interface by hand. The potentials have no explicit long-range electrostatics. PET-MAD's energies favour large dipoles more than r²SCAN's do, so it probably exaggerates differences between layers. The slab's free faces can set its gap. The melt's height is fixed by an assumed volume for each oxide, which the added thickness mostly repeats.", "note": "This is one small glass. Its step scatters from glass to glass by 0.6 to 1.2 V, depending on the layer, so only the mean of many is a prediction. A state's shares are as the DFT code divides it among the atoms, and another division would give other shares.", "zero_of_the_shifts": "The blank only adds HfO₂ to HfO₂, which should shift nothing, yet its vacuum step lies 0.26 ± 0.05 V from that of the stack with no layer, for an unknown cause. So the zero of these shifts is unsure by about that much, and those from the blank were mostly more negative than the measured ones.", "threshold_shift_of_all_cells_V": {"mean": -0.895, "standard_error": 0.082, "cells": 118, "mean_from_the_stack_with_no_layer": -0.644}, "r2SCAN": {"vacuum_step_hafnia_less_silica_eV": -0.585, "slab_gap_eV": 4.138, "highest_filled_state_shares": {"O": 0.94, "Si": 0.0, "Hf": 0.04, "Ra": 0.01, "Ge": 0.0}, "lowest_empty_state_shares": {"O": 0.66, "Si": 0.06, "Hf": 0.06, "Ra": 0.11, "Ge": 0.1}, "threshold_shift_V": -1.0, "largest_force_left_eV_per_angstrom": 0.098, "dopants": {"Ge": {"effective_coordination_number": 3.96, "oxygen_bond_angstrom": 1.74, "share_of_its_oxygens_on_Si": 0.5, "share_of_its_oxygens_on_Hf": 0.21}, "Ra": {"effective_coordination_number": 5.67, "oxygen_bond_angstrom": 2.792, "share_of_its_oxygens_on_Si": 0.32, "share_of_its_oxygens_on_Hf": 0.59}}, "Si_O_Si_bridges": 43, "oxygens_on_one_Si": 10, "O_O_bonds": 0}, "structure_from_the_learned_potentials": {"cell_angstrom": [10.5, 10.5, 30.0], "elements": "O O Si O O O O Si O O O Si O O O Si O Si Si O O O O O O O Si O Si Si O O O Si O O Si O Si O Si O O O O Si O O Si O Si O O O O Si O O Si O O Si Si O O Si Si O Si Si O O O Hf O Hf O Hf Hf Hf Hf Hf O O O O O Hf O O O O O O O Hf O Hf O Hf O Hf O O Hf O Hf O Hf O O O Hf O O O O Hf O O O O O Hf O Hf Hf O O O Hf O Hf O O O O Hf O Hf O O O O O O Ra O Ge O Ra O Ra Ge O O O O O O Ra O Ge Ge", "tags": "01110110011110011111010011011001010100000110011000001100011110110000110111122212122222121112121122212221112212111122212212121121121111112222212111111111111111111111", "positions_angstrom": [[8.967, 6.445, 8.45], [3.181, 6.391, 14.525], [2.81, 3.215, 11.721], [4.794, 7.039, 9.775], [9.405, 0.626, 8.336], [8.502, 5.64, 12.815], [6.42, 5.212, 11.157], [9.169, 3.607, 6.581], [5.308, 5.463, 5.622], [0.231, 0.525, 13.407], [9.32, 4.799, 10.563], [7.409, 6.314, 11.808], [5.255, 8.902, 11.377], [7.286, 8.563, 8.214], [1.901, 3.538, 7.863], [3.189, 7.573, 13.453], [7.804, 10.394, 10.525], [2.055, 4.4, 9.207], [9.278, 10.44, 9.789], [3.082, 9.276, 9.976], [4.008, 9.13, 7.703], [3.656, 4.694, 9.378], [6.119, 5.39, 8.055], [0.86, 5.498, 9.123], [4.515, 8.524, 13.857], [10.187, 0.785, 10.854], [3.455, 10.267, 8.698], [9.962, 2.987, 12.53], [4.024, 8.126, 10.666], [6.698, 5.622, 6.503], [3.082, 10.198, 5.541], [1.761, 8.37, 13.548], [2.336, 0.606, 7.874], [7.215, 0.24, 12.002], [7.866, 4.524, 6.156], [3.43, 1.78, 11.284], [9.377, 0.523, 6.709], [7.292, 7.122, 6.147], [1.704, 3.716, 6.26], [3.676, 7.601, 5.407], [1.979, 0.696, 6.28], [3.294, 7.29, 11.857], [6.953, 9.603, 13.169], [3.804, 6.419, 7.587], [4.608, 0.813, 9.221], [5.751, 3.248, 14.716], [5.755, 0.854, 11.802], [8.884, 2.026, 6.257], [8.414, 7.812, 9.124], [9.402, 3.874, 8.166], [4.685, 5.792, 8.778], [0.396, 0.261, 6.132], [1.73, 3.632, 10.601], [6.757, 2.316, 15.564], [2.661, 4.949, 5.697], [9.754, 5.168, 9.071], [0.123, 4.007, 5.899], [2.029, 2.917, 13.085], [5.594, 3.98, 11.738], [6.468, 7.075, 12.899], [7.855, 7.327, 10.613], [7.172, 8.71, 6.58], [9.867, 1.41, 12.336], [5.668, 2.944, 10.477], [8.358, 9.813, 6.211], [4.127, 9.036, 6.086], [3.829, 6.07, 6.004], [2.122, 2.226, 5.704], [5.797, 8.515, 12.845], [4.888, 1.536, 10.628], [5.762, 9.239, 5.914], [9.609, 8.868, 9.491], [9.253, 4.972, 18.9], [3.912, 3.291, 19.272], [3.075, 2.207, 17.731], [3.811, 9.487, 23.058], [0.309, 5.605, 24.538], [2.058, 1.65, 24.161], [3.733, 8.223, 18.913], [7.306, 4.243, 23.068], [5.682, 6.107, 20.542], [2.059, 6.902, 24.166], [9.049, 5.653, 22.586], [7.311, 8.05, 24.593], [9.046, 0.402, 22.575], [0.308, 8.048, 24.589], [3.743, 6.978, 20.499], [0.308, 4.239, 23.063], [5.148, 9.827, 18.822], [0.386, 9.32, 15.644], [5.65, 2.17, 19.195], [5.561, 8.372, 22.777], [9.006, 7.562, 18.863], [2.058, 5.652, 22.583], [5.504, 4.695, 15.45], [0.342, 8.416, 19.262], [7.306, 2.798, 24.591], [7.308, 9.488, 23.058], [9.055, 3.126, 22.774], [8.927, 6.111, 20.509], [9.058, 8.372, 22.774], [0.307, 9.488, 23.06], [7.303, 0.356, 24.532], [0.256, 4.559, 21.025], [7.271, 8.706, 18.905], [0.338, 9.672, 20.938], [9.054, 1.652, 24.16], [5.557, 3.126, 22.777], [2.102, 0.372, 20.497], [5.56, 5.654, 22.584], [2.302, 4.7, 16.397], [3.808, 9.682, 20.955], [10.392, 3.402, 19.415], [1.926, 4.139, 19.133], [3.81, 0.353, 24.531], [2.06, 3.123, 22.772], [0.309, 2.796, 24.584], [9.232, 0.602, 20.388], [5.556, 0.403, 22.573], [3.809, 8.047, 24.588], [2.807, 0.232, 14.283], [2.059, 8.373, 22.774], [7.193, 4.733, 20.774], [5.56, 6.902, 24.171], [4.303, 2.427, 14.784], [4.017, 5.735, 16.36], [5.556, 1.648, 24.161], [0.098, 3.011, 17.443], [3.894, 4.52, 20.912], [0.3, 0.355, 24.531], [5.34, 0.566, 20.384], [0.292, 7.046, 20.738], [1.999, 5.785, 20.416], [8.689, 2.242, 19.479], [1.848, 7.074, 18.758], [0.56, 1.679, 20.352], [7.305, 5.606, 24.548], [9.057, 6.903, 24.17], [3.805, 2.795, 24.59], [3.809, 4.239, 23.065], [2.056, 0.4, 22.578], [7.279, 9.49, 17.12], [3.808, 5.605, 24.54], [7.298, 10.162, 20.528], [1.446, 2.144, 15.555], [9.54, 10.055, 18.749], [5.017, 10.429, 16.222], [5.772, 7.319, 18.858], [2.675, 1.985, 14.364], [2.103, 9.632, 18.884], [0.412, 6.404, 15.281], [4.696, 4.844, 18.173], [9.138, 0.626, 16.222], [9.924, 4.72, 12.213], [3.894, 7.619, 16.988], [4.012, 4.261, 12.02], [8.314, 1.134, 12.75], [3.574, 1.71, 20.561], [0.7, 5.508, 12.98], [7.302, 7.323, 20.832], [7.182, 3.82, 17.794], [6.188, 3.459, 13.156], [1.254, 9.875, 14.277], [1.784, 3.124, 17.004]]}, "structure_after_r2SCAN": {"cell_angstrom": [10.5, 10.5, 30.0], "elements": "O O Si O O O O Si O O O Si O O O Si O Si Si O O O O O O O Si O Si Si O O O Si O O Si O Si O Si O O O O Si O O Si O Si O O O O Si O O Si O O Si Si O O Si Si O Si Si O O O Hf O Hf O Hf Hf Hf Hf Hf O O O O O Hf O O O O O O O Hf O Hf O Hf O Hf O O Hf O Hf O Hf O O O Hf O O O O Hf O O O O O Hf O Hf Hf O O O Hf O Hf O O O O Hf O Hf O O O O O O Ra O Ge O Ra O Ra Ge O O O O O O Ra O Ge Ge", "tags": "01110110011110011111010011011001010100000110011000001100011110110000110111122212122222121112121122212221112212111122212212121121121111112222212111111111111111111111", "positions_angstrom": [[8.967, 6.445, 8.45], [3.015, 6.708, 14.625], [2.744, 3.207, 11.724], [4.712, 7.013, 9.807], [9.405, 0.626, 8.336], [8.527, 5.741, 12.805], [6.374, 5.239, 11.22], [9.169, 3.607, 6.581], [5.308, 5.463, 5.622], [0.116, 0.708, 13.462], [9.267, 4.835, 10.541], [7.375, 6.356, 11.829], [5.264, 8.885, 11.339], [7.286, 8.563, 8.214], [1.901, 3.538, 7.863], [3.105, 7.825, 13.499], [7.759, 10.438, 10.486], [2.054, 4.396, 9.208], [9.252, 10.461, 9.801], [3.063, 9.288, 9.968], [4.008, 9.13, 7.703], [3.661, 4.67, 9.345], [6.119, 5.39, 8.055], [0.86, 5.498, 9.123], [4.494, 8.712, 13.836], [10.135, 0.811, 10.877], [3.455, 10.267, 8.698], [9.887, 3.087, 12.475], [3.985, 8.141, 10.69], [6.698, 5.622, 6.503], [3.082, 10.198, 5.541], [1.714, 8.69, 13.529], [2.336, 0.606, 7.874], [7.178, 0.283, 11.97], [7.866, 4.524, 6.156], [3.38, 1.79, 11.259], [9.377, 0.523, 6.709], [7.292, 7.122, 6.147], [1.704, 3.716, 6.26], [3.676, 7.601, 5.407], [1.979, 0.696, 6.28], [3.226, 7.416, 11.926], [6.98, 9.62, 13.107], [3.804, 6.419, 7.587], [4.608, 0.813, 9.221], [5.524, 3.523, 14.893], [5.684, 0.829, 11.808], [8.884, 2.026, 6.257], [8.414, 7.812, 9.124], [9.402, 3.874, 8.166], [4.685, 5.792, 8.778], [0.396, 0.261, 6.132], [1.693, 3.613, 10.572], [6.543, 2.62, 15.745], [2.661, 4.949, 5.697], [9.754, 5.168, 9.071], [0.123, 4.007, 5.899], [1.927, 2.9, 13.05], [5.513, 4.036, 11.833], [6.44, 7.122, 12.933], [7.81, 7.34, 10.599], [7.172, 8.71, 6.58], [9.783, 1.509, 12.329], [5.645, 2.965, 10.591], [8.358, 9.813, 6.211], [4.127, 9.036, 6.086], [3.829, 6.07, 6.004], [2.122, 2.226, 5.704], [5.778, 8.57, 12.835], [4.849, 1.556, 10.642], [5.762, 9.239, 5.914], [9.588, 8.882, 9.513], [8.894, 5.435, 19.079], [3.545, 3.766, 19.45], [2.732, 2.702, 17.875], [3.435, 10.025, 23.244], [-0.067, 6.144, 24.724], [1.682, 2.188, 24.348], [3.38, 8.674, 19.036], [6.93, 4.781, 23.254], [5.316, 6.568, 20.71], [1.683, 7.44, 24.352], [8.673, 6.191, 22.772], [6.935, 8.588, 24.779], [8.671, 0.94, 22.761], [-0.067, 8.586, 24.775], [3.392, 7.479, 20.659], [-0.068, 4.778, 23.25], [4.812, 10.294, 18.97], [0.127, 9.48, 15.675], [5.289, 2.672, 19.428], [5.186, 8.91, 22.963], [8.65, 8.042, 19.13], [1.682, 6.19, 22.769], [5.209, 4.964, 15.609], [-0.008, 8.889, 19.467], [6.93, 3.336, 24.777], [6.932, 10.027, 23.244], [8.679, 3.664, 22.96], [8.572, 6.577, 20.684], [8.682, 8.91, 22.96], [-0.068, 10.026, 23.246], [6.927, 0.894, 24.718], [-0.13, 5.047, 21.2], [6.908, 9.161, 19.125], [-0.026, 10.168, 21.135], [8.678, 2.19, 24.346], [5.181, 3.664, 22.963], [1.732, 0.855, 20.68], [5.184, 6.192, 22.771], [1.974, 5.169, 16.544], [3.44, 10.191, 21.147], [10.07, 3.89, 19.56], [1.575, 4.647, 19.326], [3.434, 0.891, 24.717], [1.684, 3.661, 22.958], [-0.067, 3.334, 24.77], [8.878, 1.1, 20.552], [5.18, 0.941, 22.759], [3.433, 8.585, 24.775], [2.559, 0.499, 14.656], [1.683, 8.911, 22.96], [6.835, 5.21, 20.978], [5.184, 7.44, 24.357], [4.096, 2.665, 14.909], [3.738, 6.102, 16.526], [5.181, 2.186, 24.347], [-0.204, 3.436, 17.58], [3.534, 5.02, 21.092], [-0.075, 0.893, 24.717], [4.972, 1.042, 20.536], [-0.049, 7.53, 20.943], [1.644, 6.282, 20.595], [8.372, 2.712, 19.599], [1.501, 7.553, 18.942], [0.203, 2.178, 20.535], [6.93, 6.144, 24.734], [8.682, 7.441, 24.356], [3.43, 3.333, 24.777], [3.433, 4.777, 23.251], [1.68, 0.938, 22.764], [7.05, 9.799, 17.314], [3.433, 6.143, 24.726], [6.934, 10.657, 20.738], [1.157, 2.669, 15.587], [9.216, 10.532, 18.945], [4.884, 10.673, 16.26], [5.416, 7.779, 19.036], [2.456, 2.253, 14.539], [1.748, 10.108, 19.075], [0.184, 6.693, 15.084], [4.362, 5.309, 18.348], [8.943, 1.01, 16.436], [9.934, 4.806, 12.165], [3.602, 8.002, 17.128], [3.912, 4.292, 12.008], [8.212, 1.269, 12.682], [3.191, 2.196, 20.714], [0.754, 5.592, 12.832], [6.92, 7.79, 21.027], [6.855, 4.236, 17.977], [6.018, 3.655, 13.326], [1.075, 10.073, 14.397], [1.459, 3.575, 17.092]]}, "run_times": ["melt and quench of 2 cells with the learned potential PET-MAD, 64 runs (164 atoms): 2,034 to 4,594 s each on 4 vCPUs (AMD EPYC, Intel Xeon).", "r²SCAN relaxation, 128 runs (164 atoms): 271 to 3,019 s each on 16 vCPUs (AMD EPYC, Intel Xeon).", "HSE06 single point, 4 runs (164 atoms): 438 to 837 s each on 16 vCPUs (AMD EPYC, Intel Xeon)."]}